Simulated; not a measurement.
{"formula": "Sr3AsN", "space_group": "Imma", "property": "band gap", "method": {"name": "HSE06, without phonons or spin–orbit coupling, but for the values that name the coupling", "program": "dft", "known_error": "In our tests on 150 semiconductors to which it gave 1 to 4 eV, HSE06 missed the measured gap by 0.3 eV on average, and was up to about 1 eV too narrow in ionic ones."}, "caution": "The crystal's structure or ground state is in some doubt; see the notes after the results.", "structure": {"cell": {"a": 7.136, "b": 10.107, "c": 7.205}, "sites": [["Sr", "4e", 0, 0.25, 0.0685], ["Sr", "8g", 0.25, 0.5366, 0.25], ["As", "4e", 0, 0.25, 0.5055], ["N", "4a", 0, 0, 0]], "relaxed_in": "r²SCAN+rVV10", "starting_structure": "a calculated one from the Alexandria database"}, "values": {"band_gap_eV": 1.48, "gap_type": "direct", "valence_top_at": "Γ", "conduction_bottom_at": "Γ", "least_direct_gap_eV": 1.48, "band_gap_with_spin_orbit_eV": 1.48}, "ground_state": {"method": "r²SCAN+rVV10", "program": "dft", "energy_above_hull_meV_per_atom": 9, "band_gap_eV": 0.96, "magnetic_order": "none"}, "notes_on_the_results": {"notes": ["Spin–orbit coupling doesn't change the gap in r²SCAN on this structure, and so is taken not to change HSE06's.", "The remaining notes are on the crystal's structure and ground state.", "The crystal lies 9 meV per atom above another structure of this formula, one built by analogy with a form of Ca₃AsN, in space group Pnma."]}, "run_times": {"this_property": ["HSE06 single point (10 atoms, 4×4×4 k-mesh): 14 s on 16 vCPUs (AMD EPYC).", "r²SCAN single point, 2 runs (10 atoms): 8 s (48 k-points) and 12 s (144 k-points) on 4 vCPUs (AMD EPYC).", "r²SCAN single point with band energies (10 atoms, 108 k-points, bands at 95 k-points): 10 s on 16 vCPUs (AMD EPYC).", "r²SCAN single point with band energies (10 atoms, 108 k-points, bands at 4 k-points): 12 s on 4 vCPUs (AMD EPYC).", "r²SCAN+SOC single point with band energies (10 atoms, 4×4×4 k-mesh, with a search for the band edges over many further k-points): 10 s on 16 vCPUs (AMD EPYC).", "Together these used 11 vCPU-minutes.", "Of these, the runs added for a study of the band edges with spin–orbit coupling (methods run: r²SCAN, r²SCAN+SOC) used 7.5 vCPU-minutes.", "A calculation may also rest on runs that weren't added for it."]}}